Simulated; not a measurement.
{"formula": "KNpSnBr6", "space_group": "P-31c", "property": "electric field gradients and quadrupole couplings", "method": {"name": "r²SCAN+U (U = 1 eV on Np)", "program": "dft", "known_error": "In our tests on 74 crystals, none a known magnet or with a U, 83 quadrupole couplings lay typically 10% from the measured ones, but small ones can be far off, and in four salts with nearly degenerate d orbitals Fe's Mössbauer splittings were mostly 1.6 to 3 times too large."}, "notes": ["The gradients are for atoms at rest. Vzz is the tensor's principal value of largest size. A coupling is the size of eQVzz/h, for the isotope's tabulated quadrupole moment Q (Stone, IAEA, INDC(NDS)-0833, 2021).", "Spin–orbit coupling is left out, which can move the gradients at and beside Np and Sn. In our tests it moved some heavy elements' by next to nothing, and Bi's in Bi₂Se₃ by over half.", "The gradients are those of the magnetic state, whose order, uneven filling of the orbitals or slight distortion can give a site a gradient or an asymmetry that the structure's symmetry forbids. Where it makes a site's atoms differ, the largest is given. An NQR line leaves out the hyperfine field of that order, which would split it.", "The remaining notes are on the crystal's structure and ground state.", "The ground state's moments on neptunium are the spins alone, without the orbital moments that spin–orbit coupling brings. The real moments on neptunium, and their order, may be quite different, or they may vanish.", "r²SCAN+U can choose the wrong magnetic order, or give one to a crystal that really has none."], "caution": "The crystal's structure or ground state is in some doubt; see the notes after the results.", "structure": {"cell": {"a": 7.607, "c": 14.04}, "sites": [["K", "2b", 0, 0, 0], ["Np", "2c", "1/3", "2/3", 0.25], ["Sn", "2d", "2/3", "1/3", 0.25], ["Br", "12i", 0.0075, 0.3679, 0.1305]], "relaxed_in": "r²SCAN+U (U = 1 eV on Np)", "starting_structure": "a calculated one from the Alexandria database"}, "values": {"sites": {"K": {"Vzz_1e21_V_per_m2": 0.069, "asymmetry": 0.0, "isotope": "39K", "quadrupole_coupling_size_MHz": 0.101, "highest_NQR_line_MHz": 0.051}, "Np": {"Vzz_1e21_V_per_m2": null}, "Sn": {"Vzz_1e21_V_per_m2": 0.161, "asymmetry": 0.0}, "Br": {"Vzz_1e21_V_per_m2": -11.5, "asymmetry": 0.71, "Vzz_axis": "at 84° to its shortest bond (to Np)", "isotope": "79Br", "quadrupole_coupling_size_MHz": 85.5, "highest_NQR_line_MHz": 46.2}}}, "ground_state": {"method": "r²SCAN+U", "program": "dft", "energy_above_hull_meV_per_atom": 29, "magnetic_order": "ferromagnetic", "kind_of_order_is_decided_in_this_method": false}, "notes_on_the_results": {"notes": ["In 10²¹ V/m², Vzz comes out as −2.78 (asymmetry 0.00) at Np. That isn't given as a value, since the f shell may be partly filled, and this calculation can't be relied on for which of its orbitals are filled.", "By Löwdin's projections, Br's p orbital along the axis of Vzz holds 1.90 electrons, and the two across it 1.77 each on average. These counts move charge from anions to cations, so they compare only between sites with like neighbours, and to about 0.03 electron. In our tests an imbalance of under 0.2 electron followed the gradient poorly.", "The remaining notes are on the crystal's structure and ground state.", "The magnetic order is undecided, since the lowest states are too close to rank with confidence. The spins lie 7.6 Å or more apart and hardly couple, so they would be paramagnetic at all but the lowest temperatures.", "The electrons with a U may settle in several states, and this is the lowest that a search found in this cell."]}, "run_times": {"this_property": ["r²SCAN+U single point with electric field gradients (18 atoms, 75 k-points, spin-polarised): 41 s on 16 vCPUs (Intel Xeon).", "r²SCAN+U single point (18 atoms, 75 k-points, spin-polarised): 45 s on 16 vCPUs (Intel Xeon).", "Together these used 23 vCPU-minutes."]}}